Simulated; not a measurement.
{"formula": "Cr2CoPt9", "space_group": "P4/mmm", "property": "altermagnetism and spin splitting", "method": {"name": "r²SCAN", "program": "dft", "known_error": "Its classing of a given order agreed with a second analysis for all 137 antiferromagnets in our tests, so it is as sure as the calculated order and structure."}, "notes": ["The values leave out spin–orbit coupling.", "The remaining notes are on the crystal's structure and ground state.", "r²SCAN can give a metal moments that are too large, or that the real one lacks, and can choose the wrong order."], "structure": {"cell": {"a": 3.897, "c": 11.652}, "sites": [["Cr", "2g", 0, 0, 0.3324], ["Co", "1a", 0, 0, 0], ["Pt", "1c", 0.5, 0.5, 0], ["Pt", "2e", 0, 0.5, 0.5], ["Pt", "2h", 0.5, 0.5, 0.3316], ["Pt", "4i", 0, 0.5, 0.1645]], "relaxed_in": "r²SCAN", "starting_structure": "a calculated one from the Alexandria database"}, "values": {"is_altermagnet": false, "largest_spin_moment_within_a_sphere_μB": 3.23}, "ground_state": {"method": "r²SCAN", "program": "dft", "energy_above_hull_meV_per_atom": 0, "magnetic_order": "antiferromagnetic"}, "notes_on_the_results": {"notes": ["In the calculated order, spins are parallel out to 3.87 Å, and opposed in all of the Co–Co pairs at 3.90 Å and in all of the Cr–Cr pairs at 3.90 Å. The real crystal's pattern can be another.", "It isn't an altermagnet, since a translation takes one spin's atoms to the other's, which makes the two spins' bands the same at every k-point. None of the orders that were searched is one."]}}